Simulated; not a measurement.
{"formula": "MnRu5", "space_group": "P-62m", "property": "magnetic ground state among collinear orders", "method": {"name": "r²SCAN", "program": "dft", "known_error": "On metals of V to Ni other than oxides and halides in our tests, it told rightly whether a magnet has a net moment or is an antiferromagnet in 82 of 96, made strong magnets' net moments 14% too large on average, and gave moments to 13 of 22 that have no magnetic order. Its competing phases and elements may have used any of our builds. Put on one zero, their energies agreed within 0.13 meV per atom in nine of ten, but about one magnetic run in fifty ended in another state."}, "notes": ["The moments are spins alone, and a site's is that within a sphere whose radius is about 0.4 of its atom's shortest bond.", "A label such as Ru1 counts that element's sites, in the structure's order.", "Plain r²SCAN's moments in the antiferromagnetic metals that we tested were about right where the measured ones are large, but 1 to 2 μB too high where those are about 2 μB or less. Plain r²SCAN also gives moments, small or large, to many metals that have no magnetic order."], "caution": "Some of these results are doubtful; see the notes after them.", "values": {"magnetic_order": "antiferromagnetic", "kind_of_order_is_decided_in_this_method": true, "net_moment_μB_per_formula_unit": 0.0, "site_moments_μB": {"Mn": [3.09, -3.09], "Ru1": [0.16, -0.16], "Ru2": [0.38, -0.38, 0.19, -0.19]}, "list_of_orders": [{"order": "the ground state's order (spins opposed in none of the Mn–Mn pairs at 4.27 Å and 2/3 at 4.66 Å)", "energy_meV_per_magnetic_atom": -44}, {"order": "parallel spins", "energy_meV_per_magnetic_atom": 0}, {"order": "spins opposed in all of the Mn–Mn pairs at 4.27 Å and 2/3 at 4.66 Å", "energy_meV_per_magnetic_atom": 69}, {"order": "spins opposed in all of the Mn–Mn pairs at 4.27 Å and none at 4.66 Å", "energy_meV_per_magnetic_atom": 134}]}, "structure": {"cell": {"a": 4.657, "c": 4.282}, "sites": [["Mn", "1a", 0, 0, 0], ["Ru", "2c", "1/3", "2/3", 0], ["Ru", "3g", 0.3329, 0, 0.5]], "relaxed_in": "r²SCAN", "starting_structure": "a calculated one from the Alexandria database"}, "ground_state": {"method": "r²SCAN", "program": "dft", "energy_above_hull_meV_per_atom": 46}, "notes_on_the_results": {"notes": ["By their coarse meshes of k-points, the list's energies can be several meV off.", "Spins are parallel out to 4.28 Å, and opposed in 2/3 of the Mn–Mn pairs at 4.66 Å and in 2/3 at 6.33 Å. The spins form alternating (100) layers, 4.0 Å apart.", "This is the lowest state found from five collinear starts. The list's distances and energies, per Mn, are from rougher runs with fewer k-points, on the structure relaxed from parallel spins. With the two compared states relaxed and with the full k-points, this state lies 48 meV per Mn below parallel spins.", "By our own fit to the orders' energies, the couplings compete. So a non-collinear order, which this search leaves out, may be lower.", "In its magnetic order, a distortion shifts atoms by up to 0.01 Å, which is averaged out in the structure that is given."]}}